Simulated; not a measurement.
{"formula": "Mg6RuGa2", "space_group": "P-62m", "property": "optical response and colour of a metal", "method": {"name": "r²SCAN", "program": "dft", "known_error": "In our tests on 21 metals, its reflectance near 633 nm missed the measured one by 4 percentage points in the median, but by 19 to 28 in copper, TiN and AuAl₂, and in an earlier test by 38 in VN."}, "notes": ["The spectrum is that of independent particles, without local fields or spin–orbit coupling. The free electrons' damping isn't calculated, but taken as 0.1 eV. The transitions between bands are smeared by 0.1 eV, and their lifetimes, which would smooth peaks and dips, are left out.", "A reflectance is a flat surface's at normal incidence, and the colour is that of its mirror reflection in daylight. They and ε are means over polarisations. The film is free-standing and has that mean ε, and the sunlight is AM1.5G. The sphere is far smaller than the wavelength, and a value for a range is a mean over photon energy. The dip is the lowest clear local minimum from 390 to 750 nm, and its place is only rough.", "These are the figures of the magnetic order that is given, and can change much with that order. The plasma energy and colour can be far off if the moments are false.", "The lowest plasmon is taken as the first energy at which ε₁ rises through zero with an ε₂ under 2, or under 5 if that zero is sharp. The strongest peak of energy loss can lie far higher. Over 8 eV ε₁ often grazes zero, so the plasmon can be many eV wide, and another zero could have counted. Its energy hasn't been tested against measurement.", "The remaining notes are on the crystal's structure and ground state.", "r²SCAN can give a metal moments that are too large, or that the real one lacks, and can choose the wrong order."], "caution": "The crystal's structure or ground state is in some doubt; see the notes after the results.", "structure": {"cell": {"a": 7.94, "c": 3.072}, "sites": [["Mg", "3f", 0.3633, 0, 0], ["Mg", "3g", 0.7178, 0, 0.5], ["Ru", "1a", 0, 0, 0], ["Ga", "2d", "1/3", "2/3", 0.5]], "relaxed_in": "r²SCAN", "starting_structure": "a calculated one from the Alexandria database"}, "values": {"unscreened_plasma_energy_of_free_electrons_eV": 4.68, "least_unscreened_plasma_energy_over_polarisations_eV": 3.91, "polarisation_of_plasmon_and_onset": "along c", "lowest_plasmon_eV": 12.87, "interband_onset_eV": null, "reflectance_percent": {"450 nm": 63, "550 nm": 68, "633 nm": 69, "650 nm": 69}, "permittivity_at_633_nm": {"ε1": -11, "ε2": 25}, "dip_in_reflectance": {"wavelength_nm": 470, "reflectance_percent": 63}, "interband_ε2": {"0.5 eV": 83, "0.75 eV": 74, "1 eV": 64, "1.25 eV": 34, "1.5 eV": 33, "2 eV": 24, "3 eV": 17, "5 eV": 2.8}, "plasmonic_quality_−ε1/ε2_at_633_nm": 0.45, "colour_CIELAB": {"L*": 86, "a*": 0, "b*": 3, "C*": 3}, "sunlight_absorbed_by_an_opaque_piece_percent": 30, "daylight_through_a_10_nm_film_percent": 18, "width_of_hyperbolic_range_eV": 0.0, "absorption_of_a_small_sphere_in_water_um2_per_um3": {"400 to 700 nm": 12, "700 to 1350 nm": 3.2}, "mean_interband_ε2_from_800_to_2500_nm": 57}, "ground_state": {"method": "r²SCAN", "program": "dft", "energy_above_hull_meV_per_atom": 61, "magnetic_order": "ferromagnetic"}, "notes_on_the_results": {"notes": ["The free electrons' plasma energy is 4.68 eV (3.9 across c and 5.9 along c). The plasmon is given for light polarised along c, where the crystal conducts best. With the transitions between bands, the lowest plasmon lies at 12.87 eV, where that polarisation's ε₁ rises through zero and ε₂, with the free electrons' part, is 0.40.", "For light polarised along c, the ε₂ of the transitions between bands is already over 1 at 0.3 eV, the lowest energy that is looked at, so no onset is given. A clear window, in which it stays under 1 just above the plasmon, is looked for only where the plasmon lies under 5 eV.", "At 633 nm, by axis, ε is −8.0 + 30i across c and −18 + 15i along c. Depending on the polarisation, it reflects 65% across c and 76% along c, a contrast of 11 points.", "The absorption of a small sphere of it in water has no strong, clear peak between 0.5 and 5 eV, but rises to 119 μm² per μm³ by 5 eV. The sphere's plasmon needs ε₁ near −3.5 and a small ε₂.", "From 1.34 eV to 1.51 eV, ε₁ is negative for one polarisation and positive for another. But to count as hyperbolic it has to be larger in size than ε₂ in both, and no such range is 0.05 eV wide. Within that stretch it comes nearest at 1.44 eV, where ε is 2.1 + 38i across c and −36 + 23i along c.", "The remaining notes are on the crystal's structure and ground state.", "The ground state leaves out spin–orbit coupling, which is strong on Ru, and can change or remove the moments, and with them the order and any gap."]}, "run_times": {"this_property": ["r²SCAN single point with independent-particle optics (9 atoms, 768 k-points, 107 bands, k·p interpolation between the k-points, spin-polarised): 3.6 min on 4 vCPUs (AMD EPYC)."]}}